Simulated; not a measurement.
{"formula": "LaRh2SnP", "space_group": "P4/nmm", "property": "Bader charges", "method": {"name": "r²SCAN, with Bader's analysis of the density", "program": "our DFT code", "known_error": "In our tests on over 100 crystals, our DFT code's and VASP's mean charges of an element differed by 0.01 e in the median, and by about 0.3 e at most, in perchlorates, where our DFT code's match a calculation with all the electrons."}, "notes": ["Sites are numbered by element in the order of the structure's list, and are given only where an element's atoms differ by 0.05 e or more.", "A Bader charge is not an oxidation state: in a salt it's usually smaller, and in an alloy it also counts how the atoms share the space.", "Our own script averages the atoms' charges, and gives any maximum of the density on a bond between two like atoms of a non-metal or metalloid to those atoms.", "Electrons between the atoms, as in an electride, count as an atom's unless the density has a maximum there.", "The values leave out spin–orbit coupling."], "structure": {"origin_choice": 2, "cell": {"a": 4.413, "c": 10.083}, "sites": [["La", "2c", 0.25, 0.25, 0.2777], ["Rh", "2a", 0.75, 0.25, 0], ["Rh", "2c", 0.25, 0.25, 0.5914], ["Sn", "2c", 0.25, 0.25, 0.8604], ["P", "2b", 0.75, 0.25, 0.5]], "relaxed_in": "r²SCAN", "starting_structure": "a calculated one from the Open Quantum Materials Database"}, "values": {"mean_charges_e": {"La": 1.62, "Rh": -0.65, "Sn": 0.15, "P": -0.46}, "charges_of_unlike_sites_e": {"Rh1": -0.77, "Rh2": -0.53}, "mean_basin_volumes_Å3": {"La": 21.3, "Rh": 19.7, "Sn": 21.1, "P": 16.3}}, "ground_state": {"method": "r²SCAN", "program": "our DFT code", "energy_above_hull_meV_per_atom": 21, "magnetic_order": "none"}, "run_times": {"this_property": ["Our DFT code, r²SCAN single point with Bader charges (10 atoms, 432 k-points): 53 s on 4 vCPUs (Intel Xeon)."]}}